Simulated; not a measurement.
{"step": "Al(CH3)2Cl* → Al(CH3)Cl* + CH3*", "face": "RhAl(110)", "about": "Part of a network of reactions for the thermal atomic layer deposition of RhAl on itself. The slab was cut from the crystal at rev-vdW-DF2's lattice (a = 2.990 Å), and is 6.4 Å thick, with its lowest 50% of atoms held and Al and Rh outermost. In rev-vdW-DF2 it had the lowest surface energy of 8 endings of 5 low-index faces that aren't polar, each in its smallest cell, at chemical potentials midway between those of the film's equilibria with its two neighbouring solids. In rev-vdW-DF2's tests of this slab with Cl, CO and an adatom, a finer k-mesh than the energies' moved an energy of adsorption by up to 0.04 eV (2.3%), a wider cell (where the site was the same) by 0.009 eV (0.5%), and more held layers by 0.06 eV (3.7%), where the percentages are of those energies' mean size.", "method": "Plane-wave PAW DFT in our DFT code. rev-vdW-DF2 made the structures and vibrations, from starts that learned potentials proposed, and r²SCAN+rVV10, optB88-vdW and RPBE are single points on those structures. optB88-vdW is close kin to rev-vdW-DF2, so their agreement shows little, and RPBE has no dispersion, so it binds large fragments too weakly. A star marks what is adsorbed. Each fragment is alone in its cell on a clean face, where a film that grows is crowded and rough. Energies are electronic, with no zero-point energy unless they say so. The slab is Al32Rh32, with its lowest 32 atoms held, in a cell of 1.01 nm² by 25 Å, with a dipole correction. Its k-mesh is 2×2 shifted for structures and 3×3 for energies, which are extrapolated from a Gaussian smearing of 0.2 eV. Each energy had a search for lower electronic states. rev-vdW-DF2's also tested for a magnet, and the other methods have spin only where it found one. Wavenumbers are with the slab held still, so by the reduced mass the stretch of a bond to one of its atoms is too low, by up to about half where that atom is much the lighter. Reactants and products are each at their lowest found, and apart, from runs that aren't among those timed here. For a metal complex that any cycle doses, a whole silane, H2, O2, O3 and N2O, that is only among the forms in which it lands from the gas. Free molecules and solids were relaxed in rev-vdW-DF2 too, in cells and meshes of their own, and each method has one cutoff for them and the slab. Atoms count as bonded within 1.22 times the sum of their covalent radii plus 0.1 Å, and hollows of different stacking aren't told apart.", "search": "The learned potential PET-MAD began 18 scans and 40 guesses with the bonds half made, and refined the lowest, which it also tried at 24 other places. Another learned potential climbed from 32 copies of the lowest tops. DFT tried 3 of the lowest paths, and a lower one may exist. Moves between sites and conformers are taken to be faster than the step. One calculator jumped between all these structures, which is the likely cause of any warning on its trajectory's energy.", "known_errors": ["Against 15 barriers of small molecules on Ru, Rh, Ir and NiAl, derived from measurements (three are those of functionals that match molecular beams, one of them RPBE), the mean absolute error was 0.41 eV (46% of the mean size) in rev-vdW-DF2, 0.50 (55%) in r²SCAN+rVV10, 0.35 (39%) in optB88-vdW and 0.16 (18%) in RPBE. On average rev-vdW-DF2 put the 7 from the gas 0.56 eV (77%) too low, the 5 splittings on the surface 0.29 eV (31%) too low and the 3 recombinations 0.28 eV (22%) too high. In rev-vdW-DF2, 29 differences between them of over 0.2 eV (0.87 on average) were 58% off, and 86% had the right sign. So rev-vdW-DF2 missed our pass mark (0.2 eV and 25%, with differences under 50% off and 85% right in sign). RPBE met it. Trends between faces are barely tested. No measured case had a halogen, a precursor or a large ligand, or was on Mo or a silicide.", "In all 26 whole reactions that were checked against tabulated enthalpies (of metal halides, carbonyls and RuO₄), all four methods put the way from the gaseous precursor to the film too far uphill, by a mean 1.6 to 1.9 eV a molecule (47% to 57% of the mean size). Their spread doesn't show this error, and how it's shared among the steps is unknown.", "A random 162 steps were searched again on PET-MAD alone, about three times as hard and from another seed. In rev-vdW-DF2 its top was over 0.1 eV lower (about 14% of a typical barrier) in 24, and that much higher in 11. Only 10 of the lower ones were converged saddles that lead to the products, and those were at most 0.5 eV lower.", "As a test of the program alone, VASP made r²SCAN+rVV10 single points on the same structures for 1099 steps of smaller fragments without spin. Its barriers differed from our DFT code's by a mean 0.004 eV (0.6% of their mean size), and by at most 0.03."], "outcome": "The top is a saddle that was converged on DFT's forces, with a negative curvature along its mode. DFT relaxations from its two sides gave the structures before and after it. Those could stop at 0.05 eV/Å, so either may be a shelf and no true minimum.", "top_above_the_reactants_eV": {"rev-vdW-DF2": 0.0, "r²SCAN+rVV10": 0.02, "optB88-vdW": 0.01, "RPBE": 0.02, "range": "0.02 eV, of values near zero (0.02 eV without RPBE)"}, "top_above_the_free_molecule_eV": {"rev-vdW-DF2": -1.62, "r²SCAN+rVV10": -1.84, "optB88-vdW": -1.56, "RPBE": -0.54, "range": "1.30 eV, 94% of their mean size (0.28 eV without RPBE)", "signs": "agree"}, "reaction_energy_eV": {"rev-vdW-DF2": -0.15, "r²SCAN+rVV10": -0.18, "optB88-vdW": -0.11, "RPBE": -0.16, "range": "0.07 eV, 47% of their mean size (0.07 eV without RPBE)", "signs": "agree"}, "rates": {"about": "By transition-state theory, at kT/h over the highest in free energy of the top and the two sides, with no tunnelling, diffusion or count of equivalent paths. Where two fragments meet, a constant is per site, and is to be multiplied by both coverages. The adsorbate's atoms vibrate harmonically on a rigid slab, with imaginary modes and those under 50 cm⁻¹ raised to that, which understates the entropy of what is loosely bound.", "°C": [200, 300, 400], "forward": {"rev-vdW-DF2_zero_point_change_to_the_top_eV": -0.02, "rev-vdW-DF2_prefactor_over_the_top_at_300_°C_per_s": "4.2e+12", "log10_rate_constant_per_s": {"rev-vdW-DF2": [12.8, 12.7, 12.7], "r²SCAN+rVV10": [12.6, 12.6, 12.6], "optB88-vdW": [12.7, 12.7, 12.7], "RPBE": [12.6, 12.6, 12.6], "range": [0.2, 0.1, 0.1], "range_without_RPBE": [0.2, 0.1, 0.1]}}, "backward": {"rev-vdW-DF2_zero_point_change_to_the_top_eV": 0.03, "rev-vdW-DF2_prefactor_over_the_top_at_300_°C_per_s": "2.0e+12", "log10_rate_constant_per_s": {"rev-vdW-DF2": [10.4, 10.7, 10.9], "r²SCAN+rVV10": [9.9, 10.3, 10.6], "optB88-vdW": [10.7, 10.9, 11.1], "RPBE": [10.1, 10.5, 10.8], "range": [0.8, 0.6, 0.5], "range_without_RPBE": [0.8, 0.6, 0.5]}}, "from_the_gas": {"about": "Of an ideal gas that is trapped at every collision, and then either leaves or takes this step, on 15 sites a nm².", "collisions_per_site_and_s_at_10_Pa": [8400.0, 7600.0, 7000.0], "log10_chance_per_collision": {"rev-vdW-DF2": [0.0, 0.0, 0.0], "r²SCAN+rVV10": [0.0, 0.0, 0.0], "optB88-vdW": [0.0, 0.0, 0.0], "RPBE": [-0.5, -1.2, -1.8], "range": [0.5, 1.2, 1.8], "range_without_RPBE": [0.0, 0.0, 0.0]}}}, "in_rev-vdW-DF2": {"apart": {"Al(CH3)2Cl*": "Al to 2 Al and 2 Rh; C to 1 Rh; Cl to 1 Al", "Al(CH3)Cl*": "Al to 2 Al and 2 Rh; Cl to 1 Al", "CH3*": "C to 1 Al and 2 Rh"}, "along_the_path": {"before": {"eV_against_the_top_on_the_structures_mesh": -0.01, "parting_Al1–C6_Å": 2.32, "bonded": "Al to 2 Al and 2 Rh; C to 1 Rh; Cl to 1 Al"}, "top": {"eV_against_the_top_on_the_structures_mesh": 0.0, "parting_Al1–C6_Å": 2.68, "bonded": "Al to 2 Al and 2 Rh; C to 1 Rh; Cl to 1 Al"}, "after": {"eV_against_the_top_on_the_structures_mesh": -0.01, "parting_Al1–C6_Å": 3.0, "bonded": "Al to 2 Al and 2 Rh; C to 1 Rh; Cl to 1 Al"}}, "at_the_top": {"bonds_to_the_slab_Å": {"Al1–Rh(s)": [2.48, 2.62], "Al1–Al(s)": [2.84, 3.02], "C6–Rh(s)": [2.22], "Cl10–Al(s)": [2.51]}, "own_bonds_Å": {"Al1–C2": 1.96, "Al1–Cl10": 2.3}, "bader_charge_e": 0.21, "bader_charges_e": {"Al1": 2.03, "C2": -0.71, "C6": -0.3, "Cl10": -0.85}, "work_function_eV": {"clean": 5.05, "with_it": 4.95}, "d_band_centre_of_the_bonded_atoms_when_clean_eV": -1.61, "largest_move_of_a_slab_atom_Å": 0.24, "wavenumbers_cm-1": "18i 62 74 100 116 118 138 146 160 245 248 327 378 624 633 660 671 710 1173 1183 1384 1394 1397 1406 2755 2929 2935 3003 3006 3016", "structure_Å": "Al1 0.00 0.00 1.98; C2 -1.00 0.47 3.60; H3 -0.34 0.80 4.42; H4 -1.74 1.26 3.41; H5 -1.55 -0.42 3.95; C6 1.40 2.28 2.06; H7 0.51 2.66 2.59; H8 2.11 3.14 2.02; H9 1.92 1.55 2.70; Cl10 1.85 -1.22 2.60; Al(s) -1.72 1.43 -0.05; Al(s) 1.83 -1.07 0.10; Rh(s) -0.79 -0.99 -0.15; Rh(s) 0.95 1.48 0.04"}}, "run_times": ["a search for a fragment's poses with the learned potential PET-MAD (74 atoms): 613 s on 16 vCPUs (AMD EPYC).", "a search for a step's saddles with the learned potential PET-MAD (74 atoms): 648 s on 16 vCPUs (Intel Xeon).", "rev-vdW-DF2 search for a saddle and its ends in our DFT code, with the learned potential PET-MAD choosing the steps, 2 runs (74 atoms): 805 to 1,089 s each on 16 vCPUs (AMD EPYC, Intel Xeon).", "rev-vdW-DF2 relaxation of a slab in our DFT code (64 atoms): 21 s on 16 vCPUs (AMD EPYC).", "rev-vdW-DF2 single point on a slab in our DFT code, with a search for lower electronic states, 3 runs (64 to 74 atoms): 12 to 198 s each on 16 vCPUs (AMD EPYC).", "r²SCAN+rVV10 single point on a slab in our DFT code, with a search for lower electronic states, 2 runs (64 to 74 atoms): 72 to 90 s each on 16 vCPUs (AMD EPYC).", "optB88-vdW single point on a slab in our DFT code, with a search for lower electronic states, 2 runs (64 to 74 atoms): 21 to 89 s each on 16 vCPUs (AMD EPYC, Intel Xeon).", "RPBE single point on a slab in our DFT code, with a search for lower electronic states, 2 runs (64 to 74 atoms): 18 to 22 s each on 16 vCPUs (AMD EPYC).", "searches for saddles and their ends with a learned potential, and not DFT (74 atoms): 24 s on one shared H100.", "rev-vdW-DF2 force constants of an adsorbate by finite differences in our DFT code, 2 runs (74 atoms): 251 to 289 s each on 16 vCPUs (AMD EPYC)."]}